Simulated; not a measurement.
{"formula": "Ag3PS4", "space_group": "Pmn2_1", "property": "phonon spectrum", "method": {"name": "harmonic phonons by finite displacements in r²SCAN", "program": "Our DFT code for the forces and phonopy 4.13 for the interpolation, with our own scripts for the force constants and sums", "known_error": "In our tests of r²SCAN, 11 of 136 crystals with a measured structure had an imaginary mode, and in 7 crystals whose lowest mode was at 20i to 73i cm⁻¹, VASP's lay within 9 cm⁻¹ of it."}, "notes": ["The LO–TO splitting is from Born charges and ε∞ found by perturbation theory in our DFT code with r²SCAN.", "The optical frequencies at Γ are without the shift of the longitudinal modes.", "The zone's boundary is listed only where a wave doubles the cell.", "A negative frequency is an imaginary one.", "Wavevectors q are in the reciprocal axes of the conventional cell.", "The remaining notes are on the crystal's structure and ground state.", "r²SCAN puts Cu's and Ag's filled d levels too high, so such a compound's gap is typically 0.6 to 1.1 eV too narrow, and can close."], "caution": "Some of these results are doubtful; see the notes after them.", "structure": {"cell": {"a": 7.64, "b": 6.902, "c": 6.518}, "sites": [["Ag", "2a", 0, 0.1469, 0], ["Ag", "4b", 0.2245, 0.3006, 0.4476], ["P", "2a", 0, 0.806, 0.4711], ["S", "2a", 0, 0.0776, 0.6022], ["S", "2a", 0, 0.8084, 0.157], ["S", "4b", 0.2202, 0.6577, 0.5694]], "relaxed_in": "r²SCAN", "starting_structure": "a measured one from the Crystallography Open Database"}, "values": {"has_imaginary_modes": null, "highest_frequency_cm-1": 539, "optical_frequencies_at_gamma_cm-1": [24, 28, 28, 29, 34, 45, 47, 56, 56, 58, 59, 66, 69, 73, 76, 120, 132, 134, 151, 163, 174, 176, 191, 192, 195, 215, 217, 240, 243, 258, 264, 272, 275, 276, 277, 298, 299, 397, 402, 484, 497, 500, 502, 507, 532], "highest_longitudinal_frequency_at_gamma_cm-1": 539, "frequencies_at_zone_boundary_cm-1": {"q = (1/2, 1/2, 0)": [-6, -6, 29, 29, 34, 34, 43, 43, 50, 50, 56, 56, 62, 62, 73, 73, 85, 85, 140, 140, 148, 148, 166, 166, 182, 182, 201, 201, 209, 209, 242, 242, 261, 261, 270, 270, 275, 275, 298, 298, 397, 397, 490, 490, 508, 508, 523, 523], "q = (1/2, 0, 0)": [14, 14, 28, 28, 32, 32, 40, 40, 55, 55, 56, 56, 60, 60, 75, 75, 76, 76, 135, 135, 147, 147, 162, 162, 189, 189, 196, 196, 205, 205, 244, 244, 265, 265, 270, 270, 276, 276, 298, 298, 398, 398, 492, 492, 512, 512, 518, 518], "q = (1/2, 1/2, 1/2)": [21, 21, 26, 26, 37, 37, 41, 41, 46, 46, 57, 57, 64, 64, 68, 68, 89, 89, 150, 150, 156, 156, 166, 166, 191, 191, 198, 198, 213, 213, 243, 243, 258, 258, 269, 269, 271, 271, 295, 295, 397, 397, 502, 502, 506, 506, 524, 524], "q = (0, 1/2, 1/2)": [23, 23, 31, 31, 34, 34, 36, 36, 43, 43, 52, 52, 61, 61, 67, 67, 88, 88, 149, 149, 150, 150, 169, 169, 185, 185, 200, 200, 217, 217, 240, 240, 252, 252, 271, 271, 275, 275, 295, 295, 399, 399, 496, 496, 509, 509, 529, 529], "q = (0, 1/2, 0)": [23, 24, 27, 29, 32, 35, 35, 39, 42, 45, 54, 55, 56, 61, 66, 67, 77, 87, 135, 142, 151, 156, 160, 164, 186, 187, 193, 200, 202, 218, 239, 241, 262, 263, 264, 271, 276, 278, 298, 298, 398, 400, 484, 500, 505, 509, 512, 538], "q = (1/2, 0, 1/2)": [24, 24, 29, 29, 35, 35, 38, 38, 44, 44, 59, 59, 62, 62, 70, 70, 84, 84, 143, 143, 155, 155, 167, 167, 189, 189, 198, 198, 210, 210, 244, 244, 258, 258, 272, 272, 272, 272, 297, 297, 397, 397, 495, 495, 505, 505, 529, 529], "q = (0, 0, 1/2)": [25, 25, 28, 28, 30, 30, 36, 36, 45, 45, 51, 51, 58, 58, 70, 70, 84, 84, 139, 139, 146, 146, 168, 168, 185, 185, 202, 202, 212, 212, 244, 244, 260, 260, 271, 271, 273, 273, 297, 297, 399, 399, 494, 494, 505, 505, 537, 537]}, "dispersion_cm-1": {"(ζ, 0, 0)": {"ζ = 0": [0, 0, 0, 24, 28, 28, 29, 34, 45, 47, 56, 57, 59, 59, 66, 69, 73, 76, 132, 134, 134, 151, 163, 174, 176, 191, 192, 195, 215, 217, 240, 243, 258, 265, 272, 275, 276, 277, 298, 299, 397, 402, 497, 500, 502, 507, 515, 532], "ζ = 1/4*": [15, 16, 19, 20, 31, 34, 37, 41, 47, 47, 57, 57, 59, 60, 67, 72, 74, 77, 132, 134, 140, 151, 160, 171, 181, 190, 194, 195, 211, 212, 242, 244, 260, 266, 271, 272, 275, 278, 298, 299, 397, 400, 495, 497, 504, 510, 516, 527], "ζ = 1/2": [14, 14, 28, 28, 32, 32, 40, 40, 55, 55, 56, 56, 60, 60, 75, 75, 76, 76, 135, 135, 147, 147, 162, 162, 189, 189, 196, 196, 205, 205, 244, 244, 265, 265, 270, 270, 276, 276, 298, 298, 398, 398, 492, 492, 512, 512, 518, 518]}, "(0, ζ, 0)": {"ζ = 0": [0, 0, 0, 24, 28, 28, 29, 34, 45, 47, 56, 57, 59, 59, 66, 69, 73, 78, 120, 134, 143, 151, 164, 174, 176, 191, 192, 195, 215, 217, 240, 243, 258, 264, 272, 275, 277, 277, 298, 300, 397, 402, 484, 497, 500, 502, 523, 539], "ζ = 1/4*": [17, 18, 24, 27, 30, 32, 34, 43, 44, 47, 51, 55, 57, 62, 63, 69, 70, 82, 128, 137, 147, 154, 160, 172, 179, 190, 194, 195, 210, 217, 240, 242, 259, 264, 268, 273, 277, 278, 298, 299, 397, 401, 484, 499, 503, 504, 519, 538], "ζ = 1/2": [23, 24, 27, 29, 32, 35, 35, 39, 42, 45, 54, 55, 56, 61, 66, 67, 77, 87, 135, 142, 151, 156, 160, 164, 186, 187, 193, 200, 202, 218, 239, 241, 262, 263, 264, 271, 276, 278, 298, 298, 398, 400, 484, 500, 505, 509, 512, 538]}, "(0, 0, ζ)": {"ζ = 0": [0, 0, 0, 24, 28, 28, 29, 34, 45, 47, 56, 57, 59, 59, 66, 71, 73, 76, 120, 132, 144, 151, 163, 175, 176, 191, 192, 195, 215, 217, 240, 243, 258, 264, 272, 275, 276, 277, 299, 299, 397, 402, 484, 497, 500, 507, 532, 534], "ζ = 1/4*": [19, 20, 22, 28, 29, 30, 31, 44, 45, 48, 50, 52, 59, 59, 68, 72, 72, 80, 126, 136, 146, 148, 166, 172, 179, 190, 195, 202, 210, 216, 242, 244, 257, 266, 269, 273, 274, 276, 298, 298, 397, 401, 487, 499, 500, 507, 535, 536], "ζ = 1/2": [25, 25, 28, 28, 30, 30, 36, 36, 45, 45, 51, 51, 58, 58, 70, 70, 84, 84, 139, 139, 146, 146, 168, 168, 185, 185, 202, 202, 212, 212, 244, 244, 260, 260, 271, 271, 273, 273, 297, 297, 399, 399, 494, 494, 505, 505, 537, 537]}}, "density_of_states": {"bin_width_cm-1": 40, "percent_of_modes": [14, 21, 3, 8, 11, 6, 16, 4, 0, 4, 0, 0, 9, 3], "percent_imaginary": "<0.1"}, "mean_frequency_cm-1": null, "zero_point_energy_meV_per_atom": null, "vibrational_entropy_J_per_K_mol_atoms": null, "isochoric_heat_capacity_J_per_K_mol_atoms": null}, "ground_state": {"method": "r²SCAN", "program": "our DFT code", "energy_above_hull_meV_per_atom": 0, "magnetic_order": "none"}, "notes_on_the_results": {"notes": ["The force constants are from frozen waves at 8 distinct wavevectors, on a superlattice that is at least 13 Å across. One more wave was calculated, where the interpolation was imaginary.", "It isn't settled whether any mode is imaginary. The lowest calculated mode is 6i cm⁻¹ at q = (1/2, 1/2, 0). That mode's stiffness is within the calculation's noise of zero. It has 88% of its kinetic energy on Ag and 12% on S. Ag moves furthest.", "The sums over the modes don't count as values, since they need every mode to be real, which is in doubt. With every imaginary mode taken as a real one of the same size, the sums over the zone give a mean frequency of 198 cm⁻¹, a zero-point energy of 36.8 meV per atom, and at 298 K an entropy of 37.2 and a heat capacity of 22.4 J/(K·mol of atoms). The lowest gap in the spectrum runs from 89 to 120 cm⁻¹.", "The dispersion's lines are in the reciprocal axes of the conventional cell, and run from Γ up to the wave that doubles the primitive cell. A point with * is interpolated, which is least sure for the lowest branches, and can make a real mode imaginary. At ζ = 0 the longitudinal modes have their shift for that direction. Here the interpolation may well make the lowest modes too soft."]}, "run_times": {"this_property": ["Our DFT code, r²SCAN single point, 2 runs (16 atoms): 26 s (64 k-points) and 37 s (120 k-points) on 4 vCPUs (AMD EPYC).", "Our DFT code, r²SCAN single point, 130 runs: from 8 s (16 atoms, 64 k-points) to 5.1 min (128 atoms, 15 k-points) on 16 vCPUs (AMD EPYC), summing to 96 min.", "Our DFT code, r²SCAN DFPT permittivity and Born charges with their ground state (16 atoms, 48 k-points, further k-points of its own for the field's response): 68 s on 16 vCPUs (AMD EPYC).", "phonopy, phonon spectrum and thermal properties from given force constants (16 atoms): 5 s on 4 vCPUs (Intel Xeon).", "phonopy, phonon density of states from given force constants (16 atoms): 2 s on 4 vCPUs (AMD EPYC).", "phonopy, phonon dispersion from given force constants (16 atoms): 2 s on 4 vCPUs (AMD EPYC).", "Together these used 26 vCPU-hours."]}}